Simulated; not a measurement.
{"formula": "Sr2Zr7O16", "space_group": "R-3", "property": "point defect", "of": {"defect": "interstitial Sr"}, "method": {"name": "r²SCAN supercell at one k-point, searched from several starting structures in PBEsol, corrected for its size, and set against HSE06's band edges", "program": "VASP 6.6.1, with our DFT code for the band edges and the permittivity, and pydefect 0.10.1 for the correction"}, "notes": ["Charges from +2 to −4 were calculated, in a supercell of 75 atoms whose images lie 9.7 Å apart. There, at one mean-value k-point, away from Γ, VASP relaxed 15 defect structures with PBEsol, and then, with r²SCAN, the best at each charge that the defect held. A relaxation stops, often at its first step in the second functional, once it is predicted to gain under 4 meV more in the first or 8 meV in the second, and that gain is counted. One that runs out of steps may have up to 50 meV left. The size correction (after Kumagai and Oba) uses a static permittivity of 20 to 22 by axis.", "Only its likeliest places were calculated, so a lower one may have been missed. Only the nearest neighbours are listed, so longer bonds may be left out. HSE06 often makes so wide a gap too narrow, by a few tenths of an eV or, in the widest, by over 2 eV, so levels may lie further from one edge or both than is given, and one just inside the true gap may be missed. The edges' error also passes into the formation energies of charged states, and of those with a shallow or localised carrier.", "The remaining notes are on the crystal's structure and ground state.", "The gap in r²SCAN is typically 20 to 30% too narrow, by our tests."], "caution": "Some of these results are doubtful; see the notes after them.", "structure": {"cell": {"a": 6.417, "c": 26.833}, "sites": [["Sr", "6c", 0, 0, 0.3335], ["Zr", "3a", 0, 0, 0], ["Zr", "18f", 0.0015, 0.3715, 0.885], ["O", "6c", 0, 0, 0.2367], ["O", "6c", 0, 0, 0.4283], ["O", "18f", 0.0057, 0.2802, 0.9577], ["O", "18f", 0.0135, 0.2898, 0.1367]], "relaxed_in": "r²SCAN", "starting_structure": "a calculated one from the Materials Project"}, "values": {"host_band_gap_eV": 5.67, "stable_charges": null, "transition_levels": [{"charges": "+2/+1", "above_valence_band_eV": 4.42, "below_conduction_band_eV": 1.25}, {"charges": "+1/0", "above_valence_band_eV": null, "below_conduction_band_eV": null}], "formation_energy_with_fermi_level_at_valence_band_top_eV": {"+2": -2.26, "+1": 2.16, "0": null}, "formation_energy_with_fermi_level_in_mid_gap_eV": 3.41, "growth_for_these_energies": {"favours_the_defect": "most", "chemical_potentials_from_elements_at_0_K_eV": {"Sr": -1.27}, "in_equilibrium_with": ["solid SrZrO₃ from the Materials Project", "solid ZrO (structure by analogy)"]}, "opposite_growth": {"chemical_potentials_from_elements_at_0_K_eV": {"Sr": -5.7}, "in_equilibrium_with": ["O₂ gas at 1000 K and 1 bar", "solid ZrO₂ from the Materials Project"], "adds_to_formation_energy_eV": 4.44}, "unpaired_electrons": {"+2": 0, "+1": 1, "0": 0}}, "ground_state": {"method": "r²SCAN", "program": "our DFT code", "energy_above_hull_meV_per_atom": 0, "magnetic_order": "none"}, "notes_on_the_results": {"notes": ["Aligned by the mean electrostatic potential, HSE06's valence-band top lies 0.72 eV below r²SCAN's, and its conduction-band bottom 0.38 eV above r²SCAN's, whose gap is 4.57 eV with the supercell's settings. Unless it is said below, a deep level stays put while those edges move, so its depth changes by that edge's shift.", "At a charge of +2, it has 7 O at 2.28 to 2.53 Å and 2 Sr at 2.76 Å. At a charge of +1, with one unpaired electron and 54% of the atoms' spin on one Zr, it has 7 O at 2.30 to 2.46 Å, 1 Zr at 2.72 Å and 2 Sr at 2.79 Å. At a charge of −1, with one unpaired electron and 60% of the atoms' spin on one Zr, it has 7 O at 2.27 to 2.46 Å and 1 Zr at 2.74 Å. At a charge of −2, it has 7 O at 2.26 to 2.49 Å and 1 Sr at 2.74 Å. At a charge of −4, it has 7 O at 2.25 to 2.49 Å and 1 Sr at 2.74 Å.", "At a charge of 0 it or the atoms near it can rearrange, but the best such structure that was found misses being stable by 0.12 eV where it comes nearest: it has 6 O at 2.27 to 2.44 Å and 1 Zr at 2.76 Å.", "From its element at 0 K, whatever else that would form, it costs 1.27 eV less.", "The following capture's numbers are only for information, and aren't settled, since the energy of one of its two charges isn't. At a charge of −1 the defect can capture a hole from the valence-band top, which frees 4.36 eV. The atoms then rearrange, by 53.5 amu^½ Å in mass-weighted distance, and give 0.40 eV to phonons, so the emission peaks at 3.97 eV. Of that relaxation, 0.30 eV is the correction for the cell's size, mostly for the ions' polarisation beyond it. The motion and its forces are only those within the cell. An atom moves by 1.5 Å or more, so that distance is too long if a like site lies nearer. By the forces that set off that motion, the phonons' mean energy is 131 meV, and so the Huang–Rhys factor is 3.0. That makes the band 0.54 eV wide at half its height in the cold, and 0.54 eV at 300 K. The two states' parabolas cross 9.9 eV up, which is the classical barrier to capture without light. Any error in HSE06's gap passes into these energies. This capture is at the level (0/−1), 4.36 eV above the valence-band top and 1.30 eV below the conduction-band bottom. That isn't among the levels above, since the state at a charge of 0 misses being stable by 0.12 eV where it comes nearest. In that state, it has 6 O at 2.27 to 2.44 Å and 1 Zr at 2.76 Å.", "At a charge of −1 or −2 or −4 the defect has more electrons than its kind usually holds. The extra electrons may be trapped on the host's atoms beside it, and no run shows whether they would be lower if trapped far away.", "At a charge of −4, but for the move of the conduction-band bottom to HSE06's, electrons are bound hardly more deeply than in the perfect crystal, if at all, and may lie on the host. So that charge isn't counted. The closed shell at a charge of 0 came out unstable beside a stable open one, from whose structure it wasn't started. So a lower form or spin of it may have been missed, and its energy and levels aren't settled. A charge more negative than 0 would be unusual for this defect, and isn't counted. Whether a charge more negative than 0 is stable isn't known, since that turns on an energy that this method can't give.", "These numbers aren't settled, and are only for information. The charges that came out stable are +2, +1, −1, −2 and −4. With the Fermi level at the valence-band top, the formation energy came out at 6.76 eV at a charge of 0, 11.12 eV at −1, 15.79 eV at −2, 20.83 eV at −3 and 25.46 eV at −4. Counted from the valence-band top, the runs put the level (+1/−1) at 4.48 eV, the level (−1/−2) at 4.67 eV and the level (−2/−4) at 4.83 eV.", "O₂ is taken as no richer than at 1000 K and 1 bar, and all else is at 0 K. With the Fermi level less than 1.13 eV above the valence-band top its energy is below zero, so it would form until it had pushed the Fermi level back."], "on_the_method": {"known_error": "This sort of defect wasn't checked systematically, but donors' levels deeper than 0.1 eV were 0.4 eV from measured ones on average, and anion vacancies' 0.6 eV; formation energies were 0.5 eV off for Schottky and Frenkel pairs, nearly all in halides, and a like calculation of neutral oxygen vacancies was 0.8 eV off."}}, "run_times": {"this_property": ["Our DFT code, r²SCAN single point (25 atoms, 32 k-points): 5 s on 4 vCPUs (AMD EPYC 9R45).", "Our DFT code, HSE06 single point with band energies (25 atoms, 25 k-points, bands at 3 k-points): 96 s on 16 vCPUs (AMD EPYC).", "Our DFT code, r²SCAN single point with band energies (25 atoms, 81 k-points, bands at 4 k-points): 15 s on 4 vCPUs (Intel Xeon 6975P-C).", "Our DFT code, r²SCAN DFPT Γ-point phonons, permittivity and Born charges with their ground state (25 atoms, 32 k-points, further k-points of its own for the field's response): 51 s on 16 vCPUs (AMD EPYC).", "pydefect, finite-size charge corrections, 20 runs: 2 to 4 s each on 4 vCPUs (AMD EPYC), summing to 45 s.", "Its runs, timed or not, include those on the perfect crystal, and any on an element, but not those behind its hull of competing phases."]}}